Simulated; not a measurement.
{"formula": "NaZn4As3", "space_group": "P6_3/mmc", "property": "band gap", "method": {"name": "HSE06, without phonons or spin–orbit coupling, but for the values that name the coupling", "program": "dft", "known_error": "In our tests on 27 semiconductors to which it gave under 1 eV, HSE06 missed the measured gap by 0.2 eV on average."}, "notes": ["The change that spin–orbit coupling makes to the gap is from HSE06 made self-consistent with it.", "In our tests on 16 gaps under 4 eV, HSE06 with the coupling was 0.2 eV narrower than measured on average, and it can be 1 eV narrower in an ionic crystal."], "values": {"band_gap_eV": 0.4, "gap_type": "direct", "valence_top_at": "Γ", "conduction_bottom_at": "Γ", "least_direct_gap_eV": 0.4, "band_gap_with_spin_orbit_eV": 0.29, "least_direct_gap_with_spin_orbit_eV": 0.29}, "structure": {"cell": {"a": 4.12, "c": 22.21}, "sites": [["Na", "2a", 0, 0, 0], ["Zn", "4f", "1/3", "2/3", 0.1129], ["Zn", "4f", "1/3", "2/3", 0.6956], ["As", "2c", "1/3", "2/3", 0.25], ["As", "4f", "1/3", "2/3", 0.5872]], "relaxed_in": "r²SCAN", "starting_structure": "a guess, made by putting other elements into another crystal's structure, and relaxing or resizing it with learned potentials"}, "ground_state": {"method": "r²SCAN", "program": "dft", "energy_above_hull_meV_per_atom": 6, "band_gap_eV": 0.06, "magnetic_order": "none"}, "notes_on_the_results": {"notes": ["The remaining notes are on the crystal's structure and ground state.", "The crystal lies 6 meV per atom above another structure of this formula, a measured one (COD 4326072) in space group R-3m."]}, "run_times": {"this_property": ["HSE06 single point (16 atoms, 98 k-points): 21 s on 16 vCPUs (AMD EPYC).", "HSE06 single point with band energies, 3 runs (16 atoms): from 14 s (36 k-points, bands at 1 k-point) to 38 s (98 k-points, bands at 3 k-points) on 16 vCPUs, summing to 82 s.", "r²SCAN+SOC single point with band energies (16 atoms, 128 k-points, with a search for the band edges over many further k-points): 40 s on 16 vCPUs (Intel Xeon).", "HSE06+SOC single point with band energies, 3 runs (16 atoms, 36 k-points): from 3.0 min (bands at 1 k-point) to 4.8 min (bands at 3 k-points) on 32 vCPUs (Intel Xeon), summing to 12 min.", "Together these used 6.9 vCPU-hours."]}}